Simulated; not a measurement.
{"formula": "Cs2NaCeCl6", "space_group": "Fm-3m", "property": "electronic permittivity and Born charges", "method": {"name": "HSE06 perturbation theory, with the ions held, on the structure from r²SCAN+U (U = 1 eV on Ce), in its magnetic order", "program": "dft", "known_error": "In our tests of HSE06 on 15 magnetic insulators, beside four in which it gave no value or didn't finish, the electronic permittivity was typically 6% from the measured one, and no crystal's mean error was much over 10%, except in two compounds of Eu, whose values were 20 and 51% too high."}, "notes": ["The indices and the reflectance, at normal incidence, hold well below the gap and above the vibrations, and the polarisability is by Clausius and Mossotti's relation.", "Tensors have x along a and y in the plane of a and b, and a Born tensor is that of the atom at its site's listed position, with a row for each direction of the field.", "The remaining notes are on the crystal's structure and ground state.", "In our tests on UO₂, CeO₂ and CeF₃, the gap in r²SCAN+U was about 1 to 3 eV too narrow (against the measured gaps in Chen and Kaltsoyannis, J. Phys. Chem. C 126, 11426, 2022; Lukens et al., Chemical Science, 2023; and Itoh et al., Journal of Luminescence, 2009).", "r²SCAN+U can choose the wrong magnetic order, or give one to a crystal that really has none."], "caution": "Some of these results are doubtful; see the notes after them.", "structure": {"cell": {"a": 10.963}, "sites": [["Cs", "8c", 0.25, 0.25, 0.25], ["Na", "4a", 0, 0, 0], ["Ce", "4b", 0.5, 0.5, 0.5], ["Cl", "24e", 0.2497, 0, 0]], "relaxed_in": "r²SCAN+U (U = 1 eV on Ce)", "starting_structure": "a calculated one from the Materials Project"}, "values": {"electronic_permittivity": 2.58, "refractive_index": 1.61, "principal_refractive_indices": [1.605, 1.605, 1.605], "birefringence": 0.0, "reflectance_below_the_gap": 0.054, "electronic_polarisability_Å3_per_formula_unit": 27.1, "electronic_permittivity_tensor": [[2.58, 0, 0], [0, 2.58, 0], [0, 0, 2.58]], "born_charges_e": [{"site": "Cs", "mean": 1.3}, {"site": "Na", "mean": 1.28}, {"site": "Ce", "mean": 3.49}, {"site": "Cl", "mean": -1.23, "tensor": [[-1.92, 0, 0], [0, -0.88, 0], [0, 0, -0.88]]}]}, "ground_state": {"method": "r²SCAN+U", "program": "dft", "energy_above_hull_meV_per_atom": 0, "magnetic_order": "ferromagnetic", "kind_of_order_is_decided_in_this_method": false}, "notes_on_the_results": {"notes": ["The structure's stability wasn't tested in HSE06. In r²SCAN+U a vibration at Γ is imaginary, at 25i cm⁻¹.", "The remaining notes are on the crystal's structure and ground state.", "The magnetic order is undecided, since the lowest states are too close to rank with confidence. The spins lie 7.8 Å or more apart and hardly couple, so they would be paramagnetic at all but the lowest temperatures."]}, "run_times": {"this_property": ["HSE06 single point (10 atoms, 16 k-points, spin-polarised): 36 s on 16 vCPUs (AMD EPYC).", "HSE06 DFPT permittivity and Born charges with their ground state (10 atoms, 16 k-points, spin-polarised): 1.7 min on 32 vCPUs (AMD EPYC).", "Together these used 63 vCPU-minutes."]}}